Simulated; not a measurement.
{"formula": "RbCaZnI5", "space_group": "C2/c", "property": "Bader charges", "method": {"name": "r²SCAN+rVV10, with Bader's analysis of the density", "program": "our DFT code", "known_error": "In our tests on over 100 crystals, our DFT code's and VASP's mean charges of an element differed by 0.01 e in the median, and by about 0.3 e at most, in perchlorates, where our DFT code's match a calculation with all the electrons."}, "notes": ["Sites are numbered by element in the order of the structure's list, and are given only where an element's atoms differ by 0.05 e or more.", "A Bader charge is not an oxidation state: in a salt it's usually smaller, and in an alloy it also counts how the atoms share the space.", "Our own script averages the atoms' charges, and gives any maximum of the density on a bond between two like atoms of a non-metal or metalloid to those atoms.", "The values leave out spin–orbit coupling.", "The remaining notes are on the crystal's structure and ground state.", "The gap of a halide in r²SCAN+rVV10 is typically 25 to 35% too narrow, by our tests.", "With spin–orbit coupling a gap in r²SCAN+rVV10 is usually too narrow, so it needn't be nearer the real one than the gap without."], "structure": {"cell": {"a": 10.136, "b": 13.344, "c": 10.894, "beta": 113.45}, "sites": [["Rb", "4e", 0, 0.3574, 0.25], ["Ca", "4a", 0, 0, 0], ["Zn", "4e", 0, 0.6842, 0.25], ["I", "4e", 0, 0.0914, 0.25], ["I", "8f", 0.1259, 0.2112, 0.6252], ["I", "8f", 0.1816, 0.4249, 0.9468]], "relaxed_in": "r²SCAN+rVV10", "starting_structure": "a calculated one from the Alexandria database"}, "values": {"mean_charges_e": {"Rb": 0.84, "Ca": 1.52, "Zn": 0.84, "I": -0.64}, "charges_of_unlike_sites_e": {"I1": -0.76, "I2": -0.61, "I3": -0.62}, "mean_basin_volumes_Å3": {"Rb": 31.0, "Ca": 14.7, "Zn": 15.6, "I": 54.4}}, "ground_state": {"method": "r²SCAN+rVV10", "program": "our DFT code", "energy_above_hull_meV_per_atom": 40, "magnetic_order": "none"}, "run_times": {"this_property": ["Our DFT code, r²SCAN+rVV10 single point with Bader charges (16 atoms, 63 k-points): 28 s on 16 vCPUs (Intel Xeon)."]}}